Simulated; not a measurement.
{"formula": "Ca(OH)2", "space_group": "P2_1/c", "property": "effective masses", "method": {"name": "r²SCAN without spin–orbit coupling or phonons, as the bare bands' conductivity masses, averaged over each edge's carriers at 300 K", "program": "The DFT code and BoltzTraP2 26.3.1", "known_error": "In our tests against HSE06 with spin–orbit coupling, r²SCAN's mean masses were 8% off for the electrons of 12 semiconductors and 13% off for the holes of nine, which were mostly too light."}, "notes": ["A carrier's mass is the harmonic mean over directions.", "The distance to the next band is the least at one k-point, among the states within 0.1 eV of the edge.", "The remaining notes are on the crystal's structure and ground state.", "A real form can lie above another if it is made at high pressure or temperature. DFT can also misrank two forms, as r²SCAN puts rutile above anatase, and hcp Co above bcc.", "The gap in r²SCAN is typically 20 to 30% too narrow, by our tests."], "structure": {"cell": {"a": 5.416, "b": 6.056, "c": 5.969, "beta": 104.41}, "sites": [["Ca", "4e", 0.1873, 0.0701, 0.3122], ["O", "4e", 0.0928, 0.739, 0.5051], ["O", "4e", 0.4267, 0.1224, 0.7213], ["H", "4e", 0.2747, 0.723, 0.5767], ["H", "4e", 0.3677, 0.5002, 0.2976]], "relaxed_in": "r²SCAN", "starting_structure": "a calculated one from the Materials Project"}, "values": {"electron_mass_mₑ": 0.5, "electron_masses_by_direction_mₑ": {"at 12° from the normal to the bc plane": 0.54, "across that direction": 0.48}, "electron_density_of_states_mass_mₑ": 0.49, "effective_density_of_conduction_states_at_300_K_per_cm3": 8.7e+18, "conduction_bottom_at": "Γ", "distance_to_the_next_conduction_band_eV": 1.86, "hole_mass_mₑ": 2.5, "hole_masses_by_direction_mₑ": {"along c": 0.88, "along b": 21, "normal to the bc plane": 32}, "hole_density_of_states_mass_mₑ": 6.4, "effective_density_of_valence_states_at_300_K_per_cm3": 4e+20, "valence_top_at": "Γ", "distance_to_the_next_valence_band_eV": 0.0}, "ground_state": {"method": "r²SCAN", "program": "dft", "energy_above_hull_meV_per_atom": 20, "magnetic_order": "none"}, "notes_on_the_results": {"notes": ["The remaining notes are on the crystal's structure and ground state.", "The crystal lies 20 meV per atom above another structure of this formula, a measured one (COD 1001769) in space group P-3m1."]}, "run_times": {"this_property": ["r²SCAN single point with band energies, 5 runs (20 atoms, 48 k-points): from 8 s (bands at 87 k-points) to 19 s (bands at 320 k-points) on 16 vCPUs (AMD EPYC), summing to 69 s.", "BoltzTraP2, band interpolation and Boltzmann transport (20 atoms, 6 bands, 605 irreducible k-points): 6 s on 4 vCPUs (Intel Xeon).", "Together these used 19 vCPU-minutes."]}}